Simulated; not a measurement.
{"material": "amorphous Si₅₃Y₃₀La₁₇ oxide", "nominal_atomic_percent": {"La": 6.15, "O": 63.83, "Si": 19.17, "Y": 10.85}, "how_its_cells_were_made": "The learned potential PET-MAD-S 1.6 cooled 6 melts of about 100 atoms (starting temperature 3700 to 4200 K) at 81 to 92 K/ps, with its pressure corrected to DFT's, to 45% of their starting temperature, and then to 300 K in a few ps. VASP, in r²SCAN+rVV10 without spin, then relaxed each glass's atoms and volume at 0 K. Springs kept the hot anions from pairing. So fast a quench leaves more disorder than a real glass has, and the composition may really crystallise or unmix.", "cell": "Number 6 of 6. One cell's values scatter about the glass's.", "atoms_in_the_cell": {"La": 7, "O": 65, "Si": 19, "Y": 11}, "structure": {"method": "A learned potential's quench, last relaxed in r²SCAN+rVV10 by our DFT code.", "cubic_cell_side_angstrom": 11.341, "positions_angstrom": {"La": [[5.73, 8.16, 7.3], [4.34, 5.5, 0.26], [0.61, 9.26, 3.44], [11.15, 2.24, 10.02], [1.59, 7.22, 7.0], [8.56, 9.3, 1.47], [0.16, 10.26, 8.83]], "O": [[1.45, 3.78, 8.76], [8.01, 9.34, 7.75], [1.87, 1.35, 2.61], [7.42, 0.45, 8.68], [0.88, 2.6, 0.8], [9.72, 0.34, 9.92], [1.94, 9.28, 5.64], [10.76, 8.85, 10.35], [4.09, 7.5, 1.54], [10.17, 2.7, 7.92], [3.34, 11.28, 6.95], [10.57, 8.3, 7.51], [6.38, 1.49, 3.98], [8.64, 0.36, 6.48], [7.82, 4.25, 9.34], [10.92, 5.46, 1.89], [1.32, 7.57, 1.86], [3.34, 1.39, 0.43], [3.93, 6.4, 6.76], [8.77, 7.34, 5.81], [7.97, 9.79, 10.52], [5.61, 5.42, 2.36], [7.4, 0.99, 11.14], [6.33, 10.6, 2.33], [3.0, 2.49, 6.85], [9.33, 2.64, 0.64], [1.06, 1.07, 7.84], [9.81, 5.53, 4.18], [2.42, 8.31, 11.06], [2.67, 6.52, 4.39], [6.66, 5.76, 11.01], [2.82, 9.59, 2.27], [7.15, 6.72, 8.54], [3.35, 3.55, 1.82], [2.11, 5.32, 10.93], [9.89, 7.81, 2.67], [8.51, 4.65, 6.33], [5.07, 7.6, 4.82], [3.78, 10.41, 10.45], [11.33, 7.55, 5.09], [1.18, 3.04, 4.45], [5.99, 2.71, 6.85], [10.56, 10.59, 2.09], [6.14, 10.63, 6.64], [6.84, 7.87, 2.52], [4.17, 10.5, 4.68], [5.17, 4.91, 9.06], [4.64, 4.77, 4.94], [8.28, 5.72, 2.09], [1.79, 0.43, 4.94], [0.86, 5.15, 6.16], [0.81, 6.48, 9.09], [3.77, 2.1, 4.27], [4.54, 8.13, 9.27], [3.41, 1.31, 9.18], [8.09, 10.72, 4.14], [7.22, 5.87, 4.36], [8.3, 1.01, 2.23], [2.21, 9.16, 8.6], [9.28, 6.92, 11.16], [1.35, 0.23, 10.45], [10.26, 0.98, 4.43], [10.92, 4.68, 10.43], [10.1, 9.77, 5.36], [6.74, 3.04, 1.42]], "Si": [[2.81, 10.6, 5.53], [6.87, 6.29, 2.81], [7.85, 2.01, 0.97], [9.75, 6.21, 2.66], [2.94, 0.45, 10.51], [3.28, 8.98, 9.79], [2.69, 8.28, 1.34], [7.14, 0.32, 3.19], [9.34, 11.2, 5.07], [1.06, 5.01, 9.73], [7.55, 10.82, 7.37], [8.56, 5.79, 5.26], [2.65, 1.2, 7.77], [10.14, 8.21, 5.96], [4.11, 6.31, 5.08], [2.2, 1.8, 4.15], [8.15, 0.01, 10.09], [2.38, 2.33, 1.34], [6.66, 5.43, 9.43]], "Y": [[0.92, 5.32, 4.06], [0.19, 7.04, 11.33], [8.81, 4.85, 0.02], [0.57, 3.13, 6.76], [5.13, 1.05, 5.77], [10.73, 1.34, 2.28], [8.1, 2.97, 7.58], [8.96, 8.04, 9.32], [4.41, 4.14, 7.16], [5.21, 3.4, 3.13], [4.92, 9.05, 3.1]]}}, "density": {"method": "The volume that VASP's r²SCAN+rVV10 gave after the learned potential's quench.", "known_error": "It was 4% from the measured density (root mean square) in 45 oxide glasses and dense films.", "g_per_cm3": 4.01}, "thermal_conductivity": {"method": "Calculated by the harmonic theory of Allen and Feldman, in r²SCAN+rVV10 without spin, by our plane-wave PAW DFT code. That relaxed the cell's atoms again at its volume, to 0.003 eV/Å, and found its force constants by perturbation theory, at 500 eV and Γ. They were interpolated to 4×4×4 wavevectors, with the long-ranged forces of the Born charges. A mode's diffusivity sums its couplings to the others by the heat flux, and we gave that sum's delta function a Gaussian's standard deviation of 1.2 meV, which is four spacings of the lower half of the modes. The modes have Bose–Einstein statistics, and the structure is frozen at every temperature. Anharmonicity, the long free paths of sound waves, any electrons' heat and a film's interfaces are left out.", "known_error": "It usually reads low, and it failed its check on films. For about 55 bulk oxide glasses at room temperature, it gave a median 0.8 of the measured value, and 0.65 to 1.1 for eight in ten. About a quarter of those were measured as diffusivities, which we multiplied by our own heat capacities. For 19 oxide and nitride films the median was 0.8 too, but that range was 0.5 to 1.6, and it predicted the changes between one laboratory's films no better than assuming none. In–Zn and In–Ga–Zn oxides read 0.45 to 0.75, and no oxide of Hf or Zr could be checked. Other temperatures are nearly unchecked, and the cold values can be much lower still, as Si₃N₄'s was at 100 K.", "at_300_k_w_per_m_k": 0.635, "along_x_y_and_z_at_300_k_w_per_m_k": [0.571, 0.607, 0.727], "by_temperature_w_per_m_k": {"100 K": 0.361, "150 K": 0.472, "200 K": 0.545, "250 K": 0.597, "300 K": 0.635, "400 K": 0.686, "500 K": 0.717, "600 K": 0.736}}, "dielectric_response": {"method": "Perturbation theory in r²SCAN+rVV10 by our DFT code, on a shifted 2×2×2 mesh, with the ions' part from the harmonic modes at Γ. One soft mode can dominate that part in a cell.", "known_error": "These weren't themselves checked against measurements. In 356 oxide cells both constants were a median 2% above those of a method in VASP, whose static constant erred by about 25% against measured oxides. That one was 1.6 to 1.8 times too high for five of nine films with much La or Zr, and only 0.4 to 0.6 of the four highest measured constants, those of Nb₂O₅, SrTa₂O₆, LaLuO₃ and a bismuth borate.", "electronic_dielectric_constant": 3.05, "static_dielectric_constant": 11.0, "mean_born_charges_e": {"La": 3.96, "O": -1.96, "Si": 3.13, "Y": 3.68}}, "run_times": ["r²SCAN+rVV10 relaxation, perturbation theory with a field and Allen–Feldman sums in our DFT code (102 atoms): 567 s on 16 vCPUs (AMD EPYC)."]}